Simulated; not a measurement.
{"formula": "RbTl3Br4", "space_group": "Cmmm", "property": "spin–orbit splittings at the band edges", "method": {"name": "r²SCAN with spin–orbit coupling", "program": "dft", "known_error": "In our tests on 11 semiconductors with no atom heavier than tellurium, r²SCAN's split-off energies were typically 5% under the measured ones (in Carrier and Wei, arXiv:cond-mat/0403409), while its gaps are usually too narrow, and its spin splittings have had only one test against measurement (Sakano et al., arXiv:1205.3005)."}, "notes": ["The bands, and so the gap, were made self-consistent with spin–orbit coupling, with no atom moved.", "The crystal has an inversion, which with time reversal keeps every level twofold, so no band's spins are split.", "The remaining notes are on the crystal's structure and ground state.", "Without spin–orbit coupling, the gap in r²SCAN+rVV10 of a halide of Tl or Pb is typically about 10% too narrow.", "With spin–orbit coupling a gap in r²SCAN+rVV10 is usually too narrow, so it needn't be nearer the real one than the gap without."], "values": {"r²SCAN_gap_without_the_coupling_eV": 2.74, "r²SCAN_gap_with_the_coupling_eV": 2.39, "valence_top_at": "Γ", "conduction_bottom_at": "Γ", "valence_spin_splitting_meV": 0, "valence_spin_splitting_coefficient_α_eV_Å": 0, "conduction_spin_splitting_meV": 0, "conduction_spin_splitting_coefficient_α_eV_Å": 0}, "structure": {"cell": {"a": 9.423, "b": 13.319, "c": 4.71}, "sites": [["Rb", "2a", 0, 0, 0], ["Tl", "2b", 0.5, 0, 0], ["Tl", "4f", 0.25, 0.25, 0.5], ["Br", "4h", 0.2542, 0, 0.5], ["Br", "4i", 0, 0.2518, 0]], "relaxed_in": "r²SCAN+rVV10", "starting_structure": "a calculated one from the Alexandria database"}, "ground_state": {"method": "r²SCAN+rVV10", "program": "dft", "energy_above_hull_meV_per_atom": 29, "magnetic_order": "none"}, "notes_on_the_results": {"notes": ["Without the coupling, neither edge is a threefold level that lies clear of the other bands, so no split-off energy is given."]}, "run_times": {"this_property": ["r²SCAN single point, 2 runs (8 atoms): 6 s (32 k-points) and 7 s (120 k-points) on 4 vCPUs (AMD EPYC).", "r²SCAN single point with band energies, 2 runs (8 atoms, 32 k-points): 6 s (bands at 27 k-points) and 10 s (bands at 79 k-points) on 4 vCPUs (AMD EPYC).", "r²SCAN+SOC single point with band energies (8 atoms, 32 k-points, with a search for the band edges over many further k-points): 11 s on 16 vCPUs (AMD EPYC).", "Together these used 4.9 vCPU-minutes."]}}